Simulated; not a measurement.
{"formula": "La2Ni4GaP3", "space_group": "P-4m2", "property": "orbital make-up of the electronic states", "method": {"name": "r²SCAN, with Löwdin's projections of the states", "program": "our DFT code", "known_error": "In our tests on 61 crystals, our DFT code and VASP agreed within 0.05 eV on a centre and 1 point on a share nine times in ten, but another choice of orbitals often changes a share by 10 to 60% of itself, and typically moves a centre by 0.1 eV, or by 0.3 for an early metal's d and 0.7 for a metal's p."}, "notes": ["Our DFT code projects the states on free atoms' orbitals, made orthogonal by Löwdin's method, and our own script averages over energy, so counts and shares are approximate.", "A shell's centre is the mean energy of the middle 80% of its filled states, over all its element's atoms, and its marks are the means around their 10% and 90% points. Its count includes its share of the bonds, so a formally empty shell has one too.", "Energies are from the Fermi level, and states are counted down to −12 eV, or −17 for La 5d, Ga 4s, Ga 4p and P 3p. A shell may have gaps between its marks, so its centre is a mean and needn't be a level. Weight in a distant band can pull a mark far out, and the centre too.", "Densities of states are of both spins, and are converged to about 5%, except beside narrow peaks and in dips. Those at the Fermi level are averaged over about 0.1 eV, so beside a steep edge they take in its tail.", "The rest of the states lies in shells that aren't named, such as most elements' outer s, or in no orbital, as between the atoms. Most metals' empty p shells aren't projected on, so their neighbours' counts and shares take in part of that weight.", "The d shell of La is wide enough to take in part of the neighbours' states, so its weight in the filled states and at the Fermi level can be too high.", "The f shell of La is empty in the free atom, so its count is mixed in from other states, and its weight in the filled states and at the Fermi level depends much on the projection."], "values": {"filled_shells": {"La 5d": {"electrons_per_atom": 2.4, "centre_eV": null, "lower_mark_eV": null, "upper_mark_eV": -0.4}, "La 4f": {"electrons_per_atom": 0.2, "centre_eV": -2.1, "lower_mark_eV": -5.6, "upper_mark_eV": -0.3}, "Ni 3d": {"electrons_per_atom": 8.9, "centre_eV": -2.12, "lower_mark_eV": -3.9, "upper_mark_eV": -0.8}, "Ga 4s": {"electrons_per_atom": 1.2, "centre_eV": -6.76, "lower_mark_eV": -9.6, "upper_mark_eV": -2.3}, "Ga 4p": {"electrons_per_atom": 2.2, "centre_eV": null, "lower_mark_eV": null, "upper_mark_eV": -0.5}, "P 3p": {"electrons_per_atom": 3.8, "centre_eV": -4.2, "lower_mark_eV": -6.4, "upper_mark_eV": -1.2}}, "states_at_the_fermi_level_per_eV_per_atom": 0.49, "mean_states_per_eV_per_atom_in_ranges_from_the_fermi_level": {"−1.5 to 0 eV": 0.81, "−0.3 to 0 eV": 0.58, "0 to 0.3 eV": 0.46, "0 to 1.5 eV": 0.32}, "shares_at_the_fermi_level_percent": {"Ni 3d": 45, "P 3p": 18, "La 5d": 18, "Ga 4p": 6, "La 4f": 4, "Ga 4s": 2, "the rest": 8}, "states_at_the_fermi_level_per_eV_per_atom_of_its_element": {"La 5d": 0.44, "La 4f": 0.093, "Ni 3d": 0.55, "Ga 4s": 0.09, "Ga 4p": 0.3, "P 3p": 0.29}}, "structure": {"cell": {"a": 4.057, "c": 9.522}, "sites": [["La", "2g", 0, 0.5, 0.2438], ["Ni", "1a", 0, 0, 0], ["Ni", "1b", 0.5, 0.5, 0], ["Ni", "2g", 0, 0.5, 0.6271], ["Ga", "1c", 0.5, 0.5, 0.5], ["P", "1d", 0, 0, 0.5], ["P", "2g", 0, 0.5, 0.8742]], "relaxed_in": "r²SCAN", "starting_structure": "a calculated one from the Alexandria database"}, "ground_state": {"method": "r²SCAN", "program": "our DFT code", "energy_above_hull_meV_per_atom": 54, "magnetic_order": "none"}, "notes_on_the_results": {"notes": ["Part of La 5d lies far down, among the s bands, which pull its lower mark down to −9.4 eV, and can pull its centre too, which comes out at −3.20 eV, so neither is given as a value.", "Part of Ga 4p lies far down, among the s bands, which pull its lower mark down to −11.7 eV, and can pull its centre too, which comes out at −3.79 eV, so neither is given as a value.", "Within 1.5 eV of the Fermi level the density of states, per eV and atom and averaged over about 0.1 eV, is highest (1.27) at the lower end of that range. Within 1.5 eV of the Fermi level it is lowest (0.14) at +1.20 eV."]}, "run_times": {"this_property": ["Our DFT code, r²SCAN single point with density of states (10 atoms, 324 k-points, 1,792-point k-mesh for the density of states): 32 s on 16 vCPUs (AMD EPYC)."]}}